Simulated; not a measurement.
{"formula": "YCuSe2", "space_group": "C2/m", "property": "point defect", "of": {"defect": "interstitial H"}, "method": {"name": "DD-RSH-CAM supercell at one k-point, with the atoms held where r²SCAN left them after a search in PBEsol, and corrected for its size", "program": "VASP 6.6.1, with our DFT code for the band gap and the permittivities, and pydefect 0.10.1 for the correction", "known_error": "Hydrogen's levels were 0.13 eV from measured ones on average in eight semiconductors."}, "notes": ["Charges from +1 to −1 were calculated, in a supercell of 48 atoms whose images lie 9.6 Å apart. There, at one mean-value k-point, away from Γ, VASP relaxed 13 defect structures with PBEsol, and then, with r²SCAN, the best at each charge that the defect held. A relaxation stops, often at its first step in the second functional, once it is predicted to gain under 4 meV more in the first or 8 meV in the second, and that gain is counted. One that runs out of steps may have up to 50 meV left. The size correction (after Kumagai and Oba) uses a static permittivity of 11.2 to 15.9 by axis.", "Only its likeliest places were calculated, so a lower one may have been missed. Only the nearest neighbours are listed, so longer bonds may be left out.", "The remaining notes are on the crystal's structure and ground state.", "r²SCAN puts Cu's and Ag's filled d levels too high, so such a compound's gap is typically 0.6 to 1.1 eV too narrow, and can close."], "values": {"host_band_gap_eV": 2.24, "stable_charges": [1, -1], "transition_levels": [{"charges": "+1/-1", "above_valence_band_eV": 1.17, "below_conduction_band_eV": 1.07}]}, "structure": {"cell": {"a": 14.556, "b": 4.07, "c": 7.088, "beta": 117.98}, "sites": [["Y", "4i", 0.2496, 0, 0.255], ["Cu", "4i", 0.0642, 0, 0.4056], ["Se", "4i", 0.1267, 0, 0.7954], ["Se", "4i", 0.3805, 0, 0.7058]], "relaxed_in": "r²SCAN", "starting_structure": "a guess, made by putting other elements into another crystal's structure, and relaxing or resizing it with learned potentials"}, "ground_state": {"method": "r²SCAN", "program": "our DFT code", "energy_above_hull_meV_per_atom": 3, "magnetic_order": "none"}, "notes_on_the_results": {"notes": ["VASP then ran DD-RSH-CAM on four of the defect's structures and on the perfect cell, with the atoms held. Those are the states that were stable in r²SCAN or might become so, and the hybrid hasn't tested any other charge. The valence-band top is the perfect cell's highest level, moved by r²SCAN's step from its k-point to the true top, and the gap of 2.2 eV is DD-RSH-CAM's by our DFT code. DD-RSH-CAM's share of exact exchange falls from 100% at short range to 12% at long range, which is the inverse of the crystal's electronic permittivity, and is half way between at 0.4 Å. In our tests DD-RSH-CAM gives Cu₂O its measured gap, but makes those of CuCl, CuBr and CuI 0.5 to 0.8 eV too wide.", "As the Fermi level rises through the gap, the defect's charge goes from +1 to −1. (+1/−1) lies 1.17 eV above the valence-band top and 1.07 eV below the conduction-band bottom. It takes more than one electron at once (negative U), and there the charge 0 lies 0.32 eV higher.", "Counting from the valence-band top, the study from r²SCAN's energies, in HSE06's gap of 2.0 eV, has (+1/−1) at 0.89 eV. That puts (+1/−1) 1.08 eV below HSE06's conduction-band bottom.", "At a charge of +1, it has 1 Se at 1.56 Å. At a charge of −1, it has 1 Cu at 1.78 Å and 3 Y at 2.18 to 2.24 Å."]}, "run_times": {"this_property": ["Our DFT code, r²SCAN DFPT permittivity and Born charges with their ground state (8 atoms, 135 k-points, further k-points of its own for the field's response): 52 s on 16 vCPUs (AMD EPYC).", "Our DFT code, RPA@r²SCAN dielectric matrix at one q-point with its ground state (8 atoms, 4 k-points, 773 empty bands, 150 eV screening cutoff): 20 s on 16 vCPUs (Intel Xeon).", "Our DFT code, DD-RSH-CAM single point (8 atoms, 108 k-points): 91 s on 16 vCPUs (Intel Xeon).", "Our DFT code, DD-RSH-CAM's screened stand-in single point with band energies (8 atoms, 108 k-points, bands at 2 k-points): 2.4 min on 16 vCPUs (Intel Xeon).", "Our DFT code, r²SCAN single point (8 atoms, 48 k-points): 8 s on 4 vCPUs (Intel Xeon).", "Our DFT code, HSE06 single point with band energies (8 atoms, 108 k-points, bands at 2 k-points): 66 s on 16 vCPUs (AMD EPYC).", "Our DFT code, r²SCAN single point with band energies (8 atoms, 108 k-points, bands at 4 k-points): 11 s on 4 vCPUs (Intel Xeon).", "Our DFT code, r²SCAN DFPT Γ-point phonons, permittivity and Born charges with their ground state (8 atoms, 135 k-points, further k-points of its own for the field's response): 59 s on 16 vCPUs (AMD EPYC).", "pydefect, finite-size charge corrections, 20 runs: 2 to 3 s each on 4 vCPUs, summing to 42 s.", "Its runs, timed or not, include those on the perfect crystal, and the semilocal search for the defect's structures."]}}